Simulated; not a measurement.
{"formula": "CsCeS2", "space_group": "R-3m", "property": "magnetic ground state among collinear orders", "method": {"name": "r²SCAN+rVV10", "program": "dft", "known_error": "On compounds of Ce, Yb and the actinides in our tests, it told rightly whether a magnet has a net moment or is an antiferromagnet in 29 of 41, and gave moments to 30 of 43 that have no magnetic order."}, "notes": ["The moments are spins alone, and a site's is that within a sphere whose radius is about 0.4 of its atom's shortest bond.", "r²SCAN leaves the 4f electron of trivalent Ce at the Fermi level, which can make an insulator a metal. A partly filled 4f shell has several states in r²SCAN, and a calculation can end in one that is up to 0.1 eV per atom above the lowest.", "Beside the open 4f shell of trivalent Ce, Eu or Yb, the gap in r²SCAN+rVV10 usually opens at the 4f levels, and was 4 to 8 times too narrow in our tests on five oxides.", "The moment on Ce is the spin alone, without the orbital moment, which opposes the spin and is usually larger."], "caution": "Some of these results are doubtful; see the notes after them.", "structure": {"cell": {"a": 4.258, "c": 24.072}, "sites": [["Cs", "3a", 0, 0, 0], ["Ce", "3b", 0, 0, 0.5], ["S", "6c", 0, 0, 0.2292]], "relaxed_in": "r²SCAN+rVV10", "starting_structure": "a calculated one from the Materials Project"}, "values": {"magnetic_order": "ferromagnetic", "kind_of_order_is_decided_in_this_method": false, "net_moment_μB_per_formula_unit": 1.0, "magnetisation_T": 0.092, "site_moments_μB": {"Ce": 0.99}, "list_of_orders": [{"order": "parallel spins", "energy_meV_per_magnetic_atom": 0}, {"order": "spins opposed in none of the Ce–Ce pairs at 4.26 Å, none at 7.38 Å and all at 8.39 Å", "energy_meV_per_magnetic_atom": 0.0}, {"order": "spins opposed in 2/3 of the Ce–Ce pairs at 4.26 Å, 1/3 at 7.38 Å and 1/3 at 8.39 Å", "energy_meV_per_magnetic_atom": 0.0}, {"order": "spins opposed in 2/3 of the Ce–Ce pairs at 4.26 Å, 2/3 at 7.38 Å and 1/3 at 8.39 Å", "energy_meV_per_magnetic_atom": 0.2}]}, "ground_state": {"method": "r²SCAN+rVV10", "program": "dft", "energy_above_hull_meV_per_atom": 0}, "notes_on_the_results": {"notes": ["By their coarse meshes of k-points, the list's energies can be several meV off.", "The lowest orders that were compared lie within 1 meV per magnetic atom of each other, so in this method the crystal would order only below about 10 K, if at all, unless other pairs of spins couple more strongly.", "The magnetic order is undecided, since the lowest states are too close to rank with confidence. One of them has opposed spins and no net moment, and the values are for another.", "This is the lowest state found from six collinear starts. The list's distances and energies, per Ce, are from rougher runs with fewer k-points, on the structure relaxed from parallel spins. With the full k-points, and relaxed only where that promised a gain, the best other state lies within 0.1 meV per Ce of it. The gap depends on the order: in r²SCAN+rVV10 and on the same k-points, another state, with opposed spins and no net moment, has a gap that is 0.05 eV wider. The list leaves out further states, from +0.2 up."]}}